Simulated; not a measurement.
{"formula": "CsNaMnCl4", "space_group": "P2_1/m", "property": "relaxed structure and formation energy", "method": {"name": "r²SCAN+U+rVV10 (U = 1.7 eV on Mn)", "program": "dft", "known_error": "On oxides and halides with a U in our tests, it missed measured formation enthalpies by 0.03 eV per atom and volumes by 2% on average. Its competing phases and elements may have used any of our builds. Put on one zero, their energies agreed within 0.13 meV per atom in nine of ten, but about one magnetic run in fifty ended in another state."}, "notes": ["A learned potential took the relaxation's first steps, and DFT finished it. No distortion of lower symmetry was looked for, except any that an order of spins or orbitals brings, so the crystal may be unstable against one.", "The hull is built from a list of measured and predicted phases of these elements, in the same method. Most of those were relaxed by a learned potential and then loosely by DFT, which in a few left the potential's cell as it was.", "The energies of the metals with a U, and of O₂, F₂ and Cl₂, each have a shift that is fitted to measured formation enthalpies.", "A label such as Cl1 counts that element's sites, in the structure's order.", "The formation energy is relative to bcc Cs, bcc Na, Mn's fitted energy and Cl₂'s fitted energy.", "Our list of phases has no other structure of this formula, so none was compared.", "In our tests on five chlorides and bromides, the gap in r²SCAN with a U was up to 1.5 eV too narrow.", "r²SCAN+U+rVV10 can choose the wrong magnetic order, or give one to a crystal that really has none."], "structure": {"cell": {"a": 6.64, "b": 7.047, "c": 9.236, "beta": 108.45}, "sites": [["Cs", "2e", 0.2557, 0.25, 0.4431], ["Na", "2e", 0.3046, 0.25, 0.9624], ["Mn", "2e", 0.7269, 0.25, 0.8313], ["Cl", "2e", 0.8814, 0.25, 0.6347], ["Cl", "2e", 0.974, 0.25, 0.0748], ["Cl", "4f", 0.4777, -0.0022, 0.7933]], "relaxed_in": "r²SCAN+U+rVV10 (U = 1.7 eV on Mn)", "before_relaxation": {"source": "a calculated one from the Alexandria database", "space_group": "P2_1/m", "cell": {"a": 6.887, "b": 7.377, "c": 9.349, "beta": 107.57}, "sites": [["Cs", "2e", 0.2419, 0.25, 0.437], ["Na", "2e", 0.3235, 0.25, 0.9738], ["Mn", "2e", 0.7301, 0.25, 0.8251], ["Cl", "2e", 0.8648, 0.25, 0.6228], ["Cl", "2e", 0.9759, 0.25, 0.0586], ["Cl", "4f", 0.4932, 0.0086, 0.7949]]}}, "values": {"formation_energy_eV_per_atom": -1.923, "energy_above_hull_meV_per_atom": 90, "band_gap_eV": 4.62, "gap_is_direct": false, "least_direct_gap_eV": 4.63, "density_g_per_cm3": 2.86, "volume_Å3_per_atom": 29.29, "magnetic_order": "antiferromagnetic", "kind_of_order_is_decided_in_this_method": true, "net_moment_μB_per_formula_unit": 0.0, "dimensions_of_bonding": 3, "is_polar": false, "nearest_neighbours_Å": {"Mn–Cl": 2.33, "Na–Cl": 2.71, "Cs–Cl": 3.32}, "neighbours": {"Cs": "9 Cl at 3.32 to 3.97 Å and 1 Mn at 3.94 Å", "Na": "6 Cl (5 at 2.71 to 2.86 and 1 at 3.42 Å) and 1 Mn at 3.39 Å [NaCl₆ trigonal prism; 2 more Cl at 3.94 Å]", "Mn": "4 Cl (1 at 2.33, 1 at 2.35 and 2 at 2.38 Å) [MnCl₄ tetrahedron, angles 97 to 114°]", "Cl1": "1 Mn at 2.35 Å, 1 Na at 3.42 Å and 4 Cs (1 at 3.48, 2 at 3.65 and 1 at 3.97 Å)", "Cl2": "1 Mn at 2.33 Å, 1 Na at 2.71 Å and 1 Cs at 3.32 Å", "Cl3": "1 Mn at 2.38 Å, 2 Na at 2.84 and 2.86 Å and 2 Cs at 3.57 and 3.66 Å"}, "lowest_mixture_of_other_formulas": [{"formula": "CsMnCl3", "space_group": "R-3m", "share_of_atoms": 0.714, "formation_energy_eV_per_atom": -1.982, "structure_is_from": "the Materials Project"}, {"formula": "NaCl", "space_group": "Fm-3m", "share_of_atoms": 0.286, "formation_energy_eV_per_atom": -2.091, "structure_is_from": "the Materials Project"}], "energy_above_that_mixture_meV_per_atom": 90}, "notes_on_the_results": {"notes": ["Through its 6 Cl, Na shares edges with 2 Na and 2 Mn, and corners with 2 Mn. Through its 4 Cl, Mn shares edges with 2 Na, and corners with 2 Na. That count leaves out Cs.", "Occupations of the d shells' natural orbitals, out of 1 for each spin, with U = 1.7 eV on Mn: Mn, majority 1.00 × 2, 0.99 × 3 and minority 0.08 × 2, 0.07, 0.04 × 2.", "The band gap is indirect, from the zone-boundary point k = (0.5, 0, −0.5) to Γ. The least direct gap lies at Γ. Here k is in the reciprocal axes of the conventional cell."]}, "run_times": {"relaxation_and_ground_state": ["The learned potential PET-OMat, first guess at the structure, which DFT may not use (14 atoms): 9 s on 4 vCPUs (AMD EPYC).", "r²SCAN+U+rVV10 single point, 6 runs (14 atoms, spin-polarised): from 14 s (18 k-points, light settings) to 28 s (24 k-points) on 4 vCPUs (Intel Xeon), summing to 1.9 min.", "r²SCAN+U+rVV10 single point, 10 runs (spin-polarised): from 7 s (28 atoms, 9 k-points, light settings) to 22 s (14 atoms, 96 k-points) on 16 vCPUs (Intel Xeon), summing to 2.2 min.", "r²SCAN+U+rVV10 relaxation (14 atoms, 24 k-points, spin-polarised, 9 steps): 20 s on 16 vCPUs (Intel Xeon).", "r²SCAN+U+rVV10 single point with band energies, 2 runs (14 atoms, 96 k-points, spin-polarised): 37 s (bands at 25 k-points) and 70 s (bands at 85 k-points) on 16 vCPUs (Intel Xeon).", "Together these used 77 vCPU-minutes."]}}